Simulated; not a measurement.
{"formula": "Ti5Al2C3", "space_group": "R-3m", "property": "dilute substitutional solute", "of": {"solute": "Ga"}, "method": {"name": "r²SCAN supercell, relaxed in a fixed cell and corrected for its strain", "program": "dft", "known_error": "In pure non-magnetic metals, plain r²SCAN missed 22 measured heats of solution by 0.13 eV on average and up to 0.5, 32 changes of volume by 0.6 Å³ and up to 3.8, with transition metals' the worst, and 18 bindings with a vacancy by 0.07 eV and up to 0.2, and all three heats at saturation were 0.3 to 0.7 eV too high; no compound was checked."}, "notes": ["One atom of Ga took the place of one of Al or Ti or C in a supercell of 90 atoms that repeats every 9.2 Å, and the atoms were relaxed in the fixed cell. Each of six unlike sites was calculated.", "An element's sites are numbered in the order in which the structure lists them."], "structure": {"cell": {"a": 3.064, "c": 48.534}, "sites": [["Ti", "3a", 0, 0, 0], ["Ti", "6c", 0, 0, 0.1903], ["Ti", "6c", 0, 0, 0.2845], ["Al", "6c", 0, 0, 0.0961], ["C", "3b", 0, 0, 0.5], ["C", "6c", 0, 0, 0.36]], "relaxed_in": "r²SCAN", "starting_structure": "a calculated one from the Materials Project"}, "values": {"replaces": "Al", "heat_of_solution_from_its_element_eV": -0.98, "chemical_potential_of_the_replaced_atom_for_that_heat_from_its_element_eV": -0.78, "heat_of_solution_at_saturation_eV": 0.06, "change_of_volume_Å3_per_solute_atom": -1.0}, "ground_state": {"method": "r²SCAN", "program": "dft", "energy_above_hull_meV_per_atom": 0, "magnetic_order": "none"}, "notes_on_the_results": {"notes": ["Its heat of solution on Al is −0.98 eV, counted from α-Ga (space group Cmce), so dissolving it gives off heat. That is for the growth of the host that favours the solute most, with a chemical potential, counted from the element at 0 K, of −0.78 eV for Al, in equilibrium with solid Ti₃AlC₂ from the Materials Project and solid Ti₃C₂ from Alexandria. The heat would be 2.45 eV on Ti2, 2.55 eV on Ti3, 2.96 eV on C2, 3.10 eV on C1 and 4.33 eV on Ti1, in the growth that favours each. So those differences needn't be site preferences. The Ga prefers the site of Al to that of Ti2 by 3.84 eV where the host is grown poorest in Al or C, and the site of Al to that of Ti2 by 3.03 eV where it is poorest in Ti. At saturation the heat on Al is 0.06 eV, with chemical potentials, counted from the elements at 0 K, of −0.63 eV for Ga and −0.38 eV for Al, in equilibrium with solid Ti₃AlC₂ from the Materials Project and solid Ti₃GaC₂ (structure by analogy). That heat depends on how stable solid Ti₃GaC₂ really is, for which only a predicted structure was used. The higher the heat at saturation, the less dissolves.", "With the Ga on Al, relaxing moves the nearest atoms: 6 Ti by 0.01 Å inwards; 6 Al by 0.02 Å outwards. The Ga stays on the site, and as nearest neighbours has 6 Ti at 2.88 Å and 6 Al at 3.08 Å. By the cell's stress and the host's bulk modulus, each atom of Ga would shrink the crystal by 1.0 Å³, or 8% of a mean atom's volume. This state has no moments, and no run started with one on the solute.", "On Ti2 the Ga would change the volume by −1.1 Å³, and has 3 C at 2.20 Å. On Ti3 it would change the volume by −1.2 Å³, and has 3 C at 2.14 Å. On C2 it would change the volume by +13.2 Å³, and has 6 Ti at 2.29 to 2.43 Å. On C1 it would change the volume by +13.4 Å³, and has 6 Ti at 2.35 Å.", "No site between the atoms was calculated. Each cell was relaxed again after the Ga had been pushed 0.3 Å off its place, so that no symmetry could hold it. That gained no more than 0.02 eV. A lower form may still have been missed. Zero-point motion and the entropy of vibrations are left out."]}, "run_times": {"this_property": ["Choice of a supercell: 3 s on 16 vCPUs (AMD EPYC).", "r²SCAN single point, 3 runs (10 atoms, 1,080 k-points): 27 to 44 s each on 4 vCPUs (AMD EPYC), summing to 1.8 min.", "r²SCAN single point, 12 runs (90 atoms): from 53 s (15 k-points, spin-polarised) to 4.2 min (120 k-points) on 16 vCPUs (AMD EPYC), summing to 28 min.", "r²SCAN relaxation in a fixed cell, 18 runs (90 atoms, 15 k-points): from 32 s to 94 s (both of those: 4 steps) on 16 vCPUs, summing to 20 min.", "Together these used 13 vCPU-hours.", "Its runs, timed or not, include those on the perfect crystal, but not any shared ones behind its elements' energies and its competing phases."]}}